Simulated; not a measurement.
{"material": "amorphous Al₀.₇Y₀.₃O₁.₅ on monolayer MoTe₂", "family": "amorphous insulators on monolayer channels", "design": {"channel": "MoTe2", "host": "Al", "guest": "Y", "share": 0.3, "nitrogen": 0}, "what": "one periodic stack of amorphous Al₀.₇Y₀.₃O₁.₅ and monolayer MoTe₂, with two interfaces", "formula": "Al45Mo12Y19H8O100Te24", "method": "A stack is periodic, with one perfect trigonal prismatic sheet of 12 formula units between the two faces of a film of the insulator. The film was melted and quenched alone by the learned potential PET-MAD, with every mass set to 25 u, and four hydrogens on each face, which extra anions balance (two H₂O in an oxide). Restraints kept it within 21 Å, the anions apart, and each hydrogen on an anion near its face. That potential, with D3's dispersion, laid the sheet on the film and set the stack's height. Then r²SCAN+rVV10 relaxed its atoms for up to about eight steps at Γ, and r²SCAN at one other k-point lined up the sheet and the film's middle by the potentials at their atoms. The insulator's edges are medians over 6 cells of the glass alone, which PET-MAD quenched and r²SCAN relaxed. They are from PBE0 with 1/ε∞ of exact exchange, in one snapshot of PET-MAD's zero-point and 300 K vibrations. The sheet is cut from the 2H crystal, as r²SCAN+rVV10 relaxes that. Its edges are the free sheet's in HSE06, each moved as spin–orbit coupling moves r²SCAN's. The code is our DFT code, but for the crystal, the spin–orbit shifts and the glass's ε∞, which are VASP's.", "check_against_measurements": {"summary": "This method failed its check, against 20 barriers for holes by photoemission on MoS₂ and WS₂ of one or more layers. A change of insulator was 1.31 eV off (root mean square), where 0.5 was allowed and predicting no change gives 1.28. The values were 1.0 eV off, and the worst, one each of TiO₂ and ZnO, 2.5 eV. Three changes of channel on silica were 0.95 eV off, against 0.57. Six conduction edges by internal photoemission were from 0.4 eV too low to 1.4 eV too high. These figures are from before hydrogen was tethered to the anions in the melt. The channel's gap, which the barrier for electrons subtracts, is unchecked, as are the density, the permittivity and the bonds.", "properties": {}}, "caveats": ["The barriers rest on the dipoles of the film's faces, which the potential and the assumed amount of hydrogen set, and the standard errors leave that out. The potential feels no long-range field, and nothing keeps a film unpolarised. So a stack's barriers are for the film's middle, between faces whose own can differ by 2 eV. An insulator that is grown on a sheet may meet it quite differently, and its screening of the sheet's gap isn't included.", "A stack has a gap if r²SCAN gives it over 0.3 eV at its one k-point. The others are averaged in, and the mean is unsound if they are the majority.", "By our own rule, a cell is partly crystallised if its cations' strongest Bragg peak is over half a perfect crystal's. Glassy ones have 0.15 to 0.4 of it, and some lie between.", "The hybrid's gaps of these glasses can miss those of real films by about 2 eV either way. Silica's is 9.9 eV against a measured 8.9 (Afanas'ev and Stesmans, 2000).", "The quick quench leaves defects in some films, such as molecules of water, or silicon with under four anions."], "this_stack": {"electron_barrier_ev": 2.61, "hole_barrier_ev": 2.591, "r2scan_gap_at_one_k_point_ev": 1.525}, "mean_of_all_stacks": {"electron_barrier_ev": 2.07, "hole_barrier_ev": 3.133, "percent_with_a_gap": 100.0}, "partly_crystallised": false, "strongest_bragg_peak_of_the_cations": 0.192, "closest_pair_across_without_hydrogen": {"atoms": "Te–O", "angstrom": 3.26}, "hydrogens_on_no_anion": 0, "oxygens_with_two_or_more_hydrogens": 0, "quench_ps": 15.0, "structure_from_learned_potential": {"lattice_angstrom": [[12.271, 0.0, 0.0], [-6.135, 10.627, 0.0], [0.0, 0.0, 26.199]], "sites_fractional": [["Mo", 0.1799, 0.6864, 0.0702], ["Te", 0.8436, 0.3499, 0.0021], ["Te", 0.846, 0.3541, 0.1396], ["Mo", 0.3446, 0.0193, 0.0728], ["Te", 0.0131, 0.6867, 0.0013], ["Te", 0.0145, 0.687, 0.1376], ["Mo", 0.1774, 0.1851, 0.073], ["Te", 0.846, 0.8541, 0.0018], ["Te", 0.8457, 0.8521, 0.1398], ["Mo", 0.3464, 0.5206, 0.0723], ["Te", 0.0122, 0.1842, 0.0029], ["Te", 0.0105, 0.1855, 0.1408], ["Mo", 0.5117, 0.8522, 0.0723], ["Te", 0.1789, 0.5173, 0.0027], ["Te", 0.1753, 0.517, 0.1381], ["Mo", 0.5122, 0.3523, 0.072], ["Te", 0.1804, 0.0212, 0.0036], ["Te", 0.1761, 0.018, 0.1412], ["Mo", 0.6793, 0.6885, 0.0701], ["Te", 0.3448, 0.3523, 0.0058], ["Te", 0.3457, 0.3535, 0.1409], ["Mo", 0.8458, 0.0189, 0.0719], ["Te", 0.5104, 0.6858, 0.0027], ["Te", 0.514, 0.6862, 0.1403], ["Mo", 0.6783, 0.1863, 0.0722], ["Te", 0.3472, 0.8548, 0.0032], ["Te", 0.3437, 0.8502, 0.141], ["Mo", 0.8472, 0.5192, 0.0695], ["Te", 0.5112, 0.1851, 0.0038], ["Te", 0.5119, 0.1869, 0.1413], ["Mo", 0.0121, 0.8536, 0.0706], ["Te", 0.6778, 0.5185, 0.002], ["Te", 0.6823, 0.5232, 0.1366], ["Mo", 0.0097, 0.3501, 0.0709], ["Te", 0.6784, 0.0192, 0.0039], ["Te", 0.6793, 0.0189, 0.1406], ["O", 0.714, 0.22, 0.6373], ["O", 0.0631, 0.7925, 0.6727], ["O", 0.8368, 0.6454, 0.8263], ["O", 0.8907, 0.9683, 0.8281], ["O", 0.9764, 0.385, 0.3369], ["Al", 0.0761, 0.0376, 0.3988], ["O", 0.4638, 0.3583, 0.3543], ["Al", 0.7424, 0.4853, 0.8305], ["Y", 0.6935, 0.1082, 0.567], ["O", 0.6403, 0.4508, 0.7739], ["Al", 0.1142, 0.6848, 0.5248], ["Al", 0.3107, 0.006, 0.3896], ["O", 0.6284, 0.4332, 0.6644], ["O", 0.6757, 0.9436, 0.6947], ["Al", 0.6008, 0.7765, 0.3195], ["O", 0.1752, 0.1979, 0.3845], ["O", 0.0267, 0.629, 0.3779], ["O", 0.1145, 0.7627, 0.4674], ["Y", 0.9345, 0.0896, 0.501], ["Y", 0.6104, 0.0855, 0.6935], ["O", 0.8379, 0.7141, 0.622], ["O", 0.7451, 0.8933, 0.4627], ["Al", 0.1302, 0.9078, 0.489], ["O", 0.4449, 0.0252, 0.271], ["Y", 0.3395, 0.0562, 0.785], ["O", 0.883, 0.1346, 0.5916], ["O", 0.6128, 0.998, 0.4231], ["Al", 0.3219, 0.5523, 0.3054], ["Al", 0.7966, 0.8311, 0.4156], ["Al", 0.04, 0.2964, 0.5915], ["O", 0.268, 0.7026, 0.5086], ["O", 0.2329, 0.6036, 0.3445], ["Al", 0.8367, 0.7226, 0.7717], ["Al", 0.8142, 0.2796, 0.3464], ["O", 0.2839, 0.8317, 0.7436], ["O", 0.4951, 0.108, 0.5484], ["Al", 0.8777, 0.7912, 0.5619], ["O", 0.0474, 0.3007, 0.5229], ["Al", 0.9127, 0.6591, 0.6611], ["O", 0.7831, 0.3561, 0.7207], ["O", 0.2868, 0.1699, 0.2912], ["O", 0.4516, 0.7266, 0.431], ["O", 0.5475, 0.96, 0.6241], ["Al", 0.2076, 0.7766, 0.6849], ["O", 0.2935, 0.919, 0.6436], ["O", 0.3899, 0.2701, 0.797], ["O", 0.4333, 0.4613, 0.6367], ["O", 0.6611, 0.7441, 0.3773], ["O", 0.2114, 0.4228, 0.7301], ["O", 0.0439, 0.1302, 0.7571], ["O", 0.5474, 0.3778, 0.5709], ["O", 0.1673, 0.9852, 0.3625], ["Al", 0.2987, 0.2798, 0.3399], ["Al", 0.2927, 0.4978, 0.7879], ["Al", 0.163, 0.0103, 0.2938], ["O", 0.916, 0.9433, 0.3743], ["Y", 0.4234, 0.3899, 0.5046], ["O", 0.4073, 0.7234, 0.6079], ["O", 0.0178, 0.9861, 0.2751], ["Al", 0.3663, 0.1058, 0.5106], ["O", 0.9163, 0.5273, 0.6398], ["O", 0.4601, 0.5757, 0.5362], ["Y", 0.1113, 0.3419, 0.3961], ["O", 0.9474, 0.1734, 0.4238], ["O", 0.3545, 0.1969, 0.6389], ["O", 0.4576, 0.1309, 0.3703], ["O", 0.7902, 0.4821, 0.4623], ["Al", 0.5913, 0.2775, 0.5381], ["O", 0.3145, 0.6282, 0.2491], ["Al", 0.056, 0.9378, 0.6932], ["Y", 0.4936, 0.2333, 0.2933], ["Al", 0.8427, 0.3617, 0.6559], ["O", 0.2591, 0.3991, 0.328], ["O", 0.5414, 0.8643, 0.5235], ["O", 0.2982, 0.6364, 0.8027], ["O", 0.7852, 0.3728, 0.8282], ["O", 0.979, 0.3669, 0.6342], ["O", 0.8445, 0.7183, 0.4302], ["O", 0.2863, 0.0175, 0.4547], ["Al", 0.1467, 0.873, 0.5973], ["O", 0.7374, 0.8008, 0.2852], ["Al", 0.7783, 0.1268, 0.4225], ["O", 0.8339, 0.6215, 0.7199], ["Al", 0.5527, 0.7093, 0.7598], ["O", 0.108, 0.4907, 0.4436], ["O", 0.0279, 0.5257, 0.5435], ["Al", 0.5101, 0.7274, 0.5587], ["Y", 0.2197, 0.5, 0.5125], ["Al", 0.8948, 0.6466, 0.3825], ["O", 0.1586, 0.7336, 0.5889], ["O", 0.5844, 0.5089, 0.4502], ["O", 0.6835, 0.1189, 0.7768], ["O", 0.5003, 0.2588, 0.4808], ["O", 0.8644, 0.6371, 0.2436], ["Y", 0.3117, 0.5424, 0.6607], ["O", 0.7789, 0.2801, 0.4139], ["Y", 0.3024, 0.8021, 0.2888], ["O", 0.1047, 0.1941, 0.6097], ["Al", 0.59, 0.9885, 0.8175], ["O", 0.0243, 0.8113, 0.5457], ["Al", 0.5051, 0.4284, 0.8038], ["Al", 0.717, 0.4575, 0.7184], ["Y", 0.8258, 0.9732, 0.7416], ["Al", 0.0849, 0.2891, 0.7632], ["O", 0.1623, 0.8735, 0.2694], ["O", 0.4868, 0.6998, 0.6992], ["O", 0.2911, 0.193, 0.5372], ["Al", 0.2621, 0.245, 0.8361], ["O", 0.685, 0.0062, 0.8692], ["O", 0.5337, 0.8345, 0.7877], ["Al", 0.9495, 0.0459, 0.6155], ["O", 0.4288, 0.9508, 0.8217], ["O", 0.9431, 0.2829, 0.7694], ["Y", 0.4735, 0.5698, 0.4043], ["Y", 0.5651, 0.0298, 0.3466], ["O", 0.6762, 0.2681, 0.3208], ["O", 0.9098, 0.9459, 0.5628], ["O", 0.3428, 0.3179, 0.8918], ["O", 0.7872, 0.1393, 0.4923], ["Y", 0.3808, 0.8745, 0.5702], ["O", 0.4848, 0.612, 0.3159], ["O", 0.4605, 0.5433, 0.7868], ["Y", 0.6332, 0.5925, 0.6035], ["Al", 0.5607, 0.8258, 0.6512], ["Al", 0.8072, 0.2874, 0.7809], ["O", 0.9187, 0.7491, 0.3253], ["O", 0.2503, 0.9583, 0.5436], ["Al", 0.7436, 0.5923, 0.4728], ["O", 0.9351, 0.9728, 0.6742], ["O", 0.1802, 0.0781, 0.832], ["Y", 0.6236, 0.3467, 0.4066], ["Al", 0.3659, 0.7944, 0.7889], ["O", 0.7495, 0.5212, 0.3596], ["Al", 0.0147, 0.7308, 0.2763], ["O", 0.3219, 0.8737, 0.3679], ["O", 0.052, 0.9892, 0.4635], ["Al", 0.4814, 0.3503, 0.6353], ["Y", 0.2375, 0.7037, 0.4229], ["O", 0.5771, 0.4214, 0.2532], ["O", 0.5155, 0.8517, 0.308], ["O", 0.7411, 0.3044, 0.5419], ["O", 0.1988, 0.3423, 0.8178], ["Al", 0.5837, 0.8647, 0.4581], ["O", 0.1335, 0.9996, 0.6253], ["Y", 0.6932, 0.593, 0.298], ["Al", 0.8926, 0.8834, 0.3108], ["O", 0.9731, 0.8792, 0.7579], ["Y", 0.8928, 0.3772, 0.4866], ["O", 0.2074, 0.0244, 0.7218], ["O", 0.6322, 0.7694, 0.6049], ["O", 0.7489, 0.6656, 0.5303], ["Al", 0.324, 0.0614, 0.6745], ["O", 0.7712, 0.1197, 0.3502], ["Al", 0.2207, 0.1537, 0.5978], ["O", 0.4527, 0.1104, 0.7156], ["O", 0.182, 0.4645, 0.5954], ["Al", 0.065, 0.5484, 0.333], ["O", 0.0854, 0.6367, 0.2774], ["O", 0.3053, 0.4284, 0.4505], ["O", 0.715, 0.76, 0.7601], ["O", 0.1734, 0.6244, 0.669], ["Al", 0.0384, 0.0165, 0.7997], ["Al", 0.0713, 0.5384, 0.6144], ["O", 0.5952, 0.4561, 0.8631], ["H", 0.2425, 0.5832, 0.2269], ["H", 0.5865, 0.4265, 0.2166], ["H", 0.4862, 0.0244, 0.2397], ["H", 0.8586, 0.5761, 0.219], ["H", 0.6515, 0.9415, 0.8948], ["H", 0.8607, 0.0044, 0.8533], ["H", 0.546, 0.4094, 0.8923], ["H", 0.3121, 0.3662, 0.9091]]}, "structure_after_r2scan": {"lattice_angstrom": [[12.271, 0.0, 0.0], [-6.135, 10.627, 0.0], [0.0, 0.0, 26.199]], "sites_fractional": [["Mo", 0.1671, 0.7843, 0.0624], ["Te", 0.8352, 0.4528, 0.9944], ["Te", 0.8361, 0.4522, 0.1302], ["Mo", 0.3311, 0.118, 0.0625], ["Te", 0.0007, 0.7868, 0.9941], ["Te", 0.0024, 0.7872, 0.1312], ["Mo", 0.1673, 0.2834, 0.0635], ["Te", 0.8343, 0.9528, 0.995], ["Te", 0.8345, 0.9532, 0.1322], ["Mo", 0.3344, 0.6224, 0.0637], ["Te", 0.0016, 0.2848, 0.9943], ["Te", 0.0017, 0.2859, 0.1319], ["Mo", 0.5035, 0.9549, 0.0628], ["Te", 0.1687, 0.6194, 0.9935], ["Te", 0.1675, 0.62, 0.1318], ["Mo", 0.5039, 0.4545, 0.0635], ["Te", 0.1655, 0.1178, 0.9938], ["Te", 0.1674, 0.1185, 0.133], ["Mo", 0.6675, 0.7853, 0.0636], ["Te", 0.335, 0.4552, 0.9969], ["Te", 0.3352, 0.4534, 0.1317], ["Mo", 0.8332, 0.1198, 0.0633], ["Te", 0.502, 0.7871, 0.9947], ["Te", 0.5017, 0.7879, 0.1323], ["Mo", 0.6687, 0.2837, 0.0632], ["Te", 0.3344, 0.9525, 0.994], ["Te", 0.3337, 0.9516, 0.1307], ["Mo", 0.8341, 0.6204, 0.063], ["Te", 0.5025, 0.2856, 0.9954], ["Te", 0.4997, 0.2828, 0.1303], ["Mo", 0.0021, 0.954, 0.0635], ["Te", 0.6683, 0.6201, 0.994], ["Te", 0.6691, 0.6204, 0.1326], ["Mo", 0.0041, 0.4533, 0.0626], ["Te", 0.669, 0.1202, 0.9933], ["Te", 0.6677, 0.1188, 0.1326], ["O", 0.7177, 0.1962, 0.6406], ["O", 0.0649, 0.7712, 0.6745], ["O", 0.8372, 0.6232, 0.8278], ["O", 0.8916, 0.9458, 0.8303], ["O", 0.9798, 0.3653, 0.3392], ["Al", 0.0777, 0.0161, 0.4004], ["O", 0.4652, 0.338, 0.3561], ["Al", 0.7423, 0.463, 0.8326], ["Y", 0.6958, 0.0866, 0.5694], ["O", 0.6419, 0.429, 0.7753], ["Al", 0.1171, 0.6641, 0.5268], ["Al", 0.3134, 0.9862, 0.3916], ["O", 0.6314, 0.4114, 0.666], ["O", 0.6781, 0.9205, 0.6967], ["Al", 0.6025, 0.755, 0.3201], ["O", 0.1765, 0.1763, 0.3858], ["O", 0.0288, 0.6094, 0.3794], ["O", 0.117, 0.7416, 0.4694], ["Y", 0.9366, 0.069, 0.5029], ["Y", 0.6117, 0.0615, 0.6962], ["O", 0.8395, 0.6921, 0.6235], ["O", 0.747, 0.8725, 0.4637], ["Al", 0.1325, 0.8867, 0.4909], ["O", 0.4515, 0.0094, 0.2722], ["Y", 0.3411, 0.0346, 0.7876], ["O", 0.8869, 0.1141, 0.5929], ["O", 0.6137, 0.9766, 0.4249], ["Al", 0.3223, 0.5312, 0.3059], ["Al", 0.7977, 0.81, 0.4164], ["Al", 0.0429, 0.2757, 0.5929], ["O", 0.271, 0.6824, 0.5107], ["O", 0.2365, 0.5853, 0.3456], ["Al", 0.8386, 0.7007, 0.7732], ["Al", 0.8174, 0.2597, 0.3487], ["O", 0.286, 0.8102, 0.7453], ["O", 0.4977, 0.0876, 0.5505], ["Al", 0.88, 0.77, 0.5634], ["O", 0.0494, 0.2808, 0.5243], ["Al", 0.9146, 0.6376, 0.6627], ["O", 0.7872, 0.3364, 0.7232], ["O", 0.2905, 0.1506, 0.293], ["O", 0.4527, 0.704, 0.4328], ["O", 0.5494, 0.9378, 0.6264], ["Al", 0.2089, 0.7544, 0.6868], ["O", 0.2957, 0.8975, 0.6459], ["O", 0.3912, 0.2493, 0.8005], ["O", 0.4354, 0.4398, 0.6385], ["O", 0.6617, 0.7239, 0.3784], ["O", 0.2136, 0.4023, 0.7329], ["O", 0.0459, 0.1097, 0.7601], ["O", 0.5502, 0.3575, 0.5722], ["O", 0.1699, 0.9644, 0.3641], ["Al", 0.3005, 0.2596, 0.3417], ["Al", 0.2948, 0.4778, 0.7904], ["Al", 0.1673, 0.9908, 0.2954], ["O", 0.9183, 0.9214, 0.3754], ["Y", 0.4255, 0.3684, 0.5052], ["O", 0.4092, 0.701, 0.6095], ["O", 0.0223, 0.9656, 0.2764], ["Al", 0.3691, 0.0847, 0.5126], ["O", 0.9182, 0.5053, 0.6417], ["O", 0.4613, 0.5529, 0.5379], ["Y", 0.1131, 0.3206, 0.3985], ["O", 0.949, 0.1516, 0.4255], ["O", 0.3583, 0.1754, 0.6409], ["O", 0.4596, 0.1108, 0.3717], ["O", 0.7894, 0.4591, 0.4644], ["Al", 0.5947, 0.257, 0.5397], ["O", 0.3077, 0.6015, 0.2489], ["Al", 0.059, 0.917, 0.6949], ["Y", 0.4979, 0.2161, 0.2955], ["Al", 0.8453, 0.3398, 0.6582], ["O", 0.2612, 0.3793, 0.33], ["O", 0.5439, 0.8427, 0.5253], ["O", 0.3011, 0.6165, 0.8057], ["O", 0.7843, 0.3496, 0.8309], ["O", 0.9811, 0.3448, 0.6361], ["O", 0.8455, 0.6969, 0.4308], ["O", 0.2889, 0.997, 0.4565], ["Al", 0.1495, 0.852, 0.5992], ["O", 0.7404, 0.7801, 0.2863], ["Al", 0.7797, 0.1049, 0.4246], ["O", 0.8359, 0.6001, 0.7216], ["Al", 0.5551, 0.6887, 0.7616], ["O", 0.1121, 0.4716, 0.445], ["O", 0.0308, 0.5049, 0.5453], ["Al", 0.5116, 0.705, 0.5603], ["Y", 0.2233, 0.4799, 0.514], ["Al", 0.8973, 0.6277, 0.3827], ["O", 0.1609, 0.7125, 0.591], ["O", 0.5864, 0.4883, 0.4512], ["O", 0.6871, 0.0972, 0.7795], ["O", 0.5036, 0.2375, 0.4824], ["O", 0.8755, 0.6272, 0.2412], ["Y", 0.3135, 0.5209, 0.6625], ["O", 0.7821, 0.2596, 0.4161], ["Y", 0.3067, 0.7823, 0.2921], ["O", 0.1085, 0.1738, 0.6111], ["Al", 0.5924, 0.9668, 0.82], ["O", 0.0271, 0.7906, 0.5477], ["Al", 0.5068, 0.4075, 0.8048], ["Al", 0.7196, 0.4361, 0.7201], ["Y", 0.8288, 0.9503, 0.7431], ["Al", 0.0877, 0.2687, 0.7662], ["O", 0.1696, 0.8555, 0.2711], ["O", 0.4873, 0.6787, 0.7014], ["O", 0.2943, 0.1721, 0.5391], ["Al", 0.2631, 0.2226, 0.8398], ["O", 0.6827, 0.9805, 0.8733], ["O", 0.5365, 0.8135, 0.7899], ["Al", 0.9533, 0.0253, 0.617], ["O", 0.4312, 0.9297, 0.8236], ["O", 0.9467, 0.2643, 0.7725], ["Y", 0.4753, 0.5477, 0.4043], ["Y", 0.5676, 0.0106, 0.3484], ["O", 0.679, 0.2493, 0.3238], ["O", 0.9125, 0.9249, 0.5644], ["O", 0.3378, 0.2869, 0.8978], ["O", 0.7888, 0.1177, 0.4943], ["Y", 0.3833, 0.8526, 0.5724], ["O", 0.4852, 0.5918, 0.3157], ["O", 0.4628, 0.5232, 0.7887], ["Y", 0.635, 0.5707, 0.6046], ["Al", 0.5624, 0.8035, 0.653], ["Al", 0.8096, 0.2665, 0.7833], ["O", 0.9224, 0.729, 0.3254], ["O", 0.2531, 0.9369, 0.5453], ["Al", 0.7454, 0.5717, 0.4739], ["O", 0.9391, 0.9529, 0.6759], ["O", 0.1813, 0.0556, 0.8345], ["Y", 0.6274, 0.3276, 0.4084], ["Al", 0.3687, 0.7743, 0.7908], ["O", 0.7524, 0.5025, 0.3594], ["Al", 0.021, 0.7139, 0.2765], ["O", 0.326, 0.8546, 0.3703], ["O", 0.0541, 0.9674, 0.465], ["Al", 0.4842, 0.3294, 0.6368], ["Y", 0.2414, 0.6834, 0.4253], ["O", 0.5887, 0.4029, 0.2517], ["O", 0.5173, 0.8313, 0.3095], ["O", 0.744, 0.2828, 0.5449], ["O", 0.2024, 0.3225, 0.821], ["Al", 0.5852, 0.8427, 0.4596], ["O", 0.137, 0.979, 0.6272], ["Y", 0.7032, 0.5752, 0.2956], ["Al", 0.8959, 0.8639, 0.3114], ["O", 0.9743, 0.8579, 0.7596], ["Y", 0.8949, 0.3557, 0.4892], ["O", 0.2096, 0.0033, 0.724], ["O", 0.6336, 0.7471, 0.6066], ["O", 0.7513, 0.6454, 0.5314], ["Al", 0.3269, 0.0402, 0.6769], ["O", 0.7732, 0.0994, 0.3522], ["Al", 0.2244, 0.133, 0.5998], ["O", 0.4548, 0.0885, 0.7186], ["O", 0.1842, 0.4436, 0.5969], ["Al", 0.0678, 0.5289, 0.3349], ["O", 0.0885, 0.6172, 0.2792], ["O", 0.3074, 0.4072, 0.4514], ["O", 0.7167, 0.7375, 0.7614], ["O", 0.1751, 0.6022, 0.671], ["Al", 0.0398, 0.9948, 0.8021], ["Al", 0.0737, 0.5171, 0.6163], ["O", 0.5945, 0.4338, 0.8648], ["H", 0.2254, 0.5632, 0.2334], ["H", 0.5693, 0.3993, 0.2159], ["H", 0.4934, 0.0077, 0.2412], ["H", 0.8694, 0.5709, 0.2142], ["H", 0.6486, 0.9091, 0.8958], ["H", 0.8599, 0.9797, 0.8557], ["H", 0.5446, 0.3843, 0.8934], ["H", 0.3166, 0.3447, 0.9136]]}, "definitions": "The barrier for holes is the channel's valence edge less the insulator's, and that for electrons is the insulator's conduction edge less the channel's. By our own rule, the glass's valence edge passes over one filled level for every 20 anions, which in oxides usually puts it 0.2 to 0.7 eV under the highest, and with nitrogen can put it further. Its conduction edge passes over up to as many empty levels that are spread over fewer than ten atoms.", "run_times": ["r²SCAN and HSE06 on the channel in our DFT code, 2 runs (3 to 12 atoms): 17 to 235 s each on 16 vCPUs (AMD EPYC, Intel Xeon).", "melt, quench and vibrations of the glass with PET-MAD, 6 runs (115 atoms): 1,015 to 2,264 s each on 4 vCPUs (AMD EPYC, Intel Xeon).", "r²SCAN relaxation of the glass in our DFT code, 6 runs (115 atoms): 102 to 998 s each on 16 vCPUs (AMD EPYC, Intel Xeon).", "levels of the glass in our DFT code, once with HSE06 and twice with dielectric-dependent PBE0, 6 runs (115 atoms): 194 to 282 s each on 16 vCPUs (AMD EPYC, Intel Xeon).", "melt and quench of the film with PET-MAD, 16 runs (172 atoms): 1,478 to 4,420 s each on 4 vCPUs (AMD EPYC, Intel Xeon).", "relaxation of the sheet on the film with PET-MAD and D3, 16 runs (208 atoms): 349 to 1,325 s each on 4 vCPUs (AMD EPYC, Intel Xeon).", "r²SCAN+rVV10 relaxation of the stack in our DFT code, 16 runs (208 atoms): 93 to 242 s each on 16 vCPUs (AMD EPYC, Intel Xeon)."]}